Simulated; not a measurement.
{"title": "Dissociative adsorption, on bare amorphous InGaZnO₄: MoO₂Cl₂ dissociates at its bond to Cl", "sort": "dissociative adsorption", "process": "Steps of this sort occur in chemical vapour and atomic layer deposition. These molecules and this surface are one of many combinations that were calculated for comparison, and need not be a working process.", "equation": "MoO₂Cl₂ → MoO₂Cl* + Cl*", "notation": "A star marks what is bound to the surface.", "surface": "bare amorphous InGaZnO₄", "molecules": ["MoO₂Cl₂, dichlorodioxomolybdenum"], "series": [{"series": "on several surfaces: MoO₂Cl₂ dissociates at its bond to Cl", "what_changes": "the surface", "here": "bare amorphous InGaZnO₄"}], "method": {"slab": "The slab was cut from a glass that the learned potential PET-MAD-S 1.6 quenched from the melt, and that r²SCAN+rVV10 relaxed to zero stress. Its lower part is held, and carries three split water molecules. That potential placed the water, and annealed the slab, and r²SCAN+rVV10 then chose among several forms. This is one patch of 1.2 nm² of one glass, whose sites differ from each other and from other patches'. For this record DFT relaxed all but the 49 held atoms of the slab's 93 (Ga₁₂In₁₂Zn₁₂H₆O₅₁), in a periodic cell of 10.83 by 10.76 Å at 88° (1.16 nm²) that is 30 Å high. Any DFT that went into making the slab beforehand, as for its lattice constants, was done in our DFT code, another plane-wave PAW code.", "dft": "Plane-wave PAW DFT in VASP 6.6.1, with a cutoff of 500 eV, the Γ point alone, Gaussian smearing of 0.01 eV and a dipole correction. Each gas is one molecule in a box, at the same cutoff. The PAW datasets are VASP's Cl_h, Ga_d, H_GW, In_d, Mo_sv_GW, O_GW_new and Zn_GW, whose projectors are applied in real space on slabs. Structures were converged on r²SCAN+rVV10's own forces, to 0.03 eV/Å unless a doubt says otherwise, by our optimiser, in which a learned potential only chooses the next point. Each energy is then a single point from a fresh start, with its total moment held at a whole number. Where a closed shell on a slab had orbitals that polarise easily, or a narrow gap, a start with opposed moments was tried too, and a triplet if that won, if the gap was narrow or, in r²SCAN+rVV10, if one atom had filled and empty levels close together. A molecule with a small gap was tried at other total moments. Other methods began from r²SCAN+rVV10's moments, and on a slab kept an open shell's total. The lowest state is given, and that search can miss a lower one. The values in HSE06-D3(BJ), rev-vdW-DF2 and RPBE are such single points on r²SCAN+rVV10's structures, and not those methods' own minima or saddles. RPBE has no dispersion term, so can put a state that dispersion binds, as it does a large adsorbed molecule, far too high. Short launches in RPBE start each run, seed its spins, and print the charges of r²SCAN+rVV10's orbitals, which they then hold still. Their energies and forces, of which VASP can warn, aren't used.", "search": "Paths were searched with the potential PET-MAD (PET-MAD-S 1.6, learned from r²SCAN without spin), with D3(BJ) added. From 16 choices of reacting atoms it relaxed 219 poses with the bonds half made, tried to climb from 34 of them to saddles, and drove the bonds from 20 other starts, and found 22 paths, repeats included. The choices were of these sorts: with the molecule's Mo brought to an O atom bonded to two Ga, and its Cl to a Zn atom bonded to three O; with the molecule's Mo brought to an O atom bonded to one Ga and one In, and its Cl to an In atom bonded to four O, across the bond between those; with the molecule's Mo brought to an O atom bonded to one Ga and one In, and its Cl to a Ga atom bonded to four O; with the molecule's Mo brought to an O atom bonded to two Ga, and its Cl to a Ga atom bonded to four O, across the bond between those; with the molecule's Mo brought to an O atom bonded to two Ga and one Zn, and its Cl to a Zn atom bonded to three O, across the bond between those; with the molecule's Mo brought to an O atom bonded to three Zn, and its Cl to a Zn atom bonded to three O, across the bond between those; with the molecule's Mo brought to an O atom bonded to one Ga and one In, and its Cl to a Ga atom bonded to four O, across the bond between those; with the molecule's Mo brought to an O atom bonded to one Ga, one In and one Zn, and its Cl to a Zn atom bonded to three O, across the bond between those. A second learned potential made 192 further searches for saddles and relaxed 200 poses of the adsorbed gas. 6 of the lowest paths were then tried in DFT. The record gives one that runs downhill from the gas if there is one, and otherwise the lowest, preferring those without side reactions. Each saddle has a negative curvature in DFT, and was followed down on both sides. A lower path, or another reaction altogether, may exist. Any barrier between the gas and the path's start wasn't searched for in DFT.", "zero_point_terms": "They are harmonic, from the vibrations of 11 atoms at and around the reacting bonds, with all the others held. Each is for r²SCAN+rVV10's own states, and needn't suit a method whose value is between others. DFT's are from central differences of 0.03 Å, which soften the turning of an X–H, so that a free H₂'s or HF's reads up to about 200i cm⁻¹. "}, "known_errors": ["This sort of step missed our check against measurements. Against 2 measured activation energies of water's and methanol's sticking on Si(001), with zero-point terms added, r²SCAN+rVV10 was off by 0.45 eV on average (123% of their mean size), and too low in each. On the same structures the error was 0.27 eV (74%) in HSE06-D3(BJ), 0.33 eV (92%) in rev-vdW-DF2, 0.15 eV (40%) in RPBE. An apparent activation energy of sticking is only a rough measure of the saddle's energy from the gas. No precursor was checked. These checks, and any counts of repeated searches, are from calculations in our DFT code, another code. On our DFT code's structures for 81 cases, VASP's barriers and energies differed from that code's by a mean 0.016 eV in r²SCAN+rVV10 (1.4% of their mean size), by 0.009 eV or less in HSE06-D3(BJ) and RPBE (under 1%), and by 0.031 eV in rev-vdW-DF2 (3%). In the 38 quickest of 64 cases that were repeated whole, r²SCAN+rVV10's values differed by a median 0.013 eV (1%). But three of those searches ended with another path or site, and had values up to fourfold, or 1.5 eV, apart.", "In 97 random steps of this kind, searched with one potential, a second search with twice the tries found a path more than 0.1 eV lower, or one with no barrier, in 16, where barriers averaged 0.9 eV. Three slower ones hadn't ended, and neither search can find a mechanism that wasn't among its routes.", "In our DFT code, a finer k-mesh moved barriers and reaction energies by under 0.01 eV on average (under 1%), and by 0.17 eV at most.", "Energies are electronic ones, extrapolated to no smearing, with no zero-point, thermal or entropy terms and no spin–orbit coupling. They hold for this slab and coverage, and the slab's size wasn't varied for this case."], "reacting_bonds": {"site_and_mechanism": "with the molecule's Mo brought to an O atom bonded to one Ga, one In and one Zn, and its Cl to a Zn atom bonded to three O, across the bond between those", "bonds_to_form": ["Mo94–O74", "Cl98–Zn62"], "bonds_to_break": ["Mo94–Cl98"], "bonds_free_to_break_or_stay": ["O74–Zn62"]}, "outcome": "One saddle was found on the path.", "values": [{"quantity": "barrier", "definition": "The energy of the saddle less that of the path's start.", "eV": {"r²SCAN+rVV10": 0.78, "HSE06-D3(BJ)": 0.59, "rev-vdW-DF2": 0.71, "RPBE": 0.48}, "agreement": "The slab's 3 methods with dispersion span 0.19 eV, or 24% of r²SCAN+rVV10's value.", "zero_point_term_to_add_eV": {"r²SCAN+rVV10": -0.02}}, {"quantity": "saddle's energy from the gas", "definition": "The energy of the saddle less that of the reactants apart. It's negative where the saddle lies below the gas's level.", "eV": {"r²SCAN+rVV10": -2.32, "HSE06-D3(BJ)": -2.39, "rev-vdW-DF2": -1.81, "RPBE": -0.38}, "agreement": "The slab's 3 methods with dispersion agree on the sign, and span 0.58 eV, or 25% of r²SCAN+rVV10's value. RPBE, without dispersion, has the same sign as r²SCAN+rVV10.", "zero_point_term_to_add_eV": {"r²SCAN+rVV10": 0.01}}, {"quantity": "reverse barrier", "definition": "The energy of the saddle less that of the path's end.", "eV": {"r²SCAN+rVV10": 0.13, "HSE06-D3(BJ)": 0.19, "rev-vdW-DF2": 0.2, "RPBE": 0.38}, "agreement": "The slab's 3 methods with dispersion span 0.07 eV, or 54% of r²SCAN+rVV10's value.", "zero_point_term_to_add_eV": {"r²SCAN+rVV10": -0.01}}, {"quantity": "adsorption energy", "definition": "The energy of the path's start less that of the reactants apart. It's negative where the gas binds, before it reacts. Places near the reacting sites were searched, and DFT also began from the lowest pose of a separate search over the whole face.", "eV": {"r²SCAN+rVV10": -3.1, "HSE06-D3(BJ)": -2.97, "rev-vdW-DF2": -2.52, "RPBE": -0.86}, "agreement": "The slab's 3 methods with dispersion agree on the sign, and span 0.58 eV, or 19% of r²SCAN+rVV10's value. RPBE, without dispersion, has the same sign as r²SCAN+rVV10.", "zero_point_term_to_add_eV": {"r²SCAN+rVV10": 0.03}}, {"quantity": "reaction energy", "definition": "The energy of the path's end less that of the reactants apart. It's negative where the step releases energy. The product is the minimum in which this path ends, and may not be the lowest.", "eV": {"r²SCAN+rVV10": -2.45, "HSE06-D3(BJ)": -2.57, "rev-vdW-DF2": -2.0, "RPBE": -0.76}, "agreement": "The slab's 3 methods with dispersion agree on the sign, and span 0.57 eV, or 23% of r²SCAN+rVV10's value. RPBE, without dispersion, has the same sign as r²SCAN+rVV10.", "zero_point_term_to_add_eV": {"r²SCAN+rVV10": 0.02}}, {"quantity": "reaction energy to the lowest product found", "definition": "The same equation's energy, to the lowest product of a separate search over sites and conformers, which a learned potential proposed and DFT relaxed. No path to that product was calculated. This case's series take this value. Its route or site, before it relaxed: with the molecule's Mo brought to an O atom bonded to two Ga, and its Cl to a Zn atom bonded to three O. In it Zn62 is bonded to O74, O71, O80 and Cl98; O66 is bonded to Mo94 and Ga81; Mo94 is bonded to O95, O66, O96 and Cl97; Cl98 is bonded to Zn62 and Zn73.", "eV": {"r²SCAN+rVV10": -3.32, "HSE06-D3(BJ)": -3.52, "rev-vdW-DF2": -2.82, "RPBE": -1.82}, "agreement": "The slab's 3 methods with dispersion agree on the sign, and span 0.70 eV, or 21% of r²SCAN+rVV10's value. RPBE, without dispersion, has the same sign as r²SCAN+rVV10."}], "rate_constants": {"about": "log₁₀ of rates in s⁻¹ over one saddle at one site, by harmonic transition-state theory. Each takes its method's energies, and r²SCAN+rVV10's quantum vibrations of the atoms that the zero-point terms cover, with those under 50 cm⁻¹ raised to that. The spread is that of the methods with dispersion. It isn't the whole error, since tunnelling, other paths, anharmonic motion and the other atoms' entropy are left out. None is given where a barrier is too low for the theory, or from a molecule that the method binds by under 3kT. They haven't been checked against measurements, and aren't rates of growth or etching.", "tables": [{"of": "From the path's start over the saddle. The molecule can desorb instead, so this doesn't rank gases by how readily they react. ", "rates": [{"celsius": 100, "log10_per_second": {"r²SCAN+rVV10": 2.8, "HSE06-D3(BJ)": 5.3, "rev-vdW-DF2": 3.6, "RPBE": 6.7}, "spread_in_decades": 2.5}, {"celsius": 200, "log10_per_second": {"r²SCAN+rVV10": 5.0, "HSE06-D3(BJ)": 7.0, "rev-vdW-DF2": 5.6, "RPBE": 8.1}, "spread_in_decades": 2.0}, {"celsius": 300, "log10_per_second": {"r²SCAN+rVV10": 6.4, "HSE06-D3(BJ)": 8.1, "rev-vdW-DF2": 7.0, "RPBE": 9.0}, "spread_in_decades": 1.7}, {"celsius": 400, "log10_per_second": {"r²SCAN+rVV10": 7.4, "HSE06-D3(BJ)": 8.8, "rev-vdW-DF2": 7.9, "RPBE": 9.6}, "spread_in_decades": 1.4}]}, {"of": "Backwards from the path's end over the saddle. ", "rates": [{"celsius": 100, "log10_per_second": {"r²SCAN+rVV10": 10.6, "HSE06-D3(BJ)": 9.8, "rev-vdW-DF2": 9.7, "RPBE": 7.2}, "spread_in_decades": 0.9}, {"celsius": 200, "log10_per_second": {"r²SCAN+rVV10": 11.0, "HSE06-D3(BJ)": 10.4, "rev-vdW-DF2": 10.2, "RPBE": 8.3}, "spread_in_decades": 0.8}, {"celsius": 300, "log10_per_second": {"r²SCAN+rVV10": 11.2, "HSE06-D3(BJ)": 10.7, "rev-vdW-DF2": 10.6, "RPBE": 9.0}, "spread_in_decades": 0.6}, {"celsius": 400, "log10_per_second": {"r²SCAN+rVV10": 11.4, "HSE06-D3(BJ)": 10.9, "rev-vdW-DF2": 10.9, "RPBE": 9.5}, "spread_in_decades": 0.5}]}]}, "notes": ["In the potential, 6 of the 22 paths that were found reached the product with no saddle.", "HSE06-D3(BJ)'s exact exchange is on VASP's coarser grid (PRECFOCK = Fast). "], "states": {"about": "All of these are r²SCAN+rVV10's, unless a key names another method. An atom's number is its place in the cell, and a bonded neighbour is any atom within about 1.3 times the sum of the covalent radii, which at a saddle can be a mere contact. Energies count from the surface before the step, with any arriving gas far away. An imaginary wavenumber is from DFT's curvature along a direction that the optimiser's model gave, so its size is roughly a lower limit. A slab's gap and edges are those of the whole thin slab at its k-points, surface states and underside included, so they aren't the material's own. Where a molecule has no bound empty level, its LUMO is a state of its box. The dipole is the whole cell's, and is positive where its positive end is on top. Bader's charges are from VASP's smooth valence density, in basins that critic2 found, and in tests lay up to 0.23 e from those of our DFT code (about 6% of Si's, and 10% of H's). ", "in_order": [{"state": "the surface before the step", "is": "a minimum", "lengths_Å": {"O74–Zn62": 1.87}, "bonded_neighbours_Å": {"Zn62": "O74 1.87, O71 1.90, O80 1.94", "O74": "Ga70 1.86, Zn62 1.87, In64 2.17"}, "bader_charges_e": {"Zn62": 1.25, "O74": -1.25}, "gap_eV": {"r²SCAN+rVV10": 1.92, "HSE06-D3(BJ)": 2.99}, "band_edges_from_the_vacuum_eV": {"r²SCAN+rVV10": {"highest_filled": -7.24, "lowest_empty": -5.32}, "HSE06-D3(BJ)": {"highest_filled": -8.03, "lowest_empty": -5.04}}, "dipole_e_Å": -1.21}, {"state": "the arriving gas", "is": "a molecule of MoO₂Cl₂", "lengths_Å": {"Mo94–Cl98": 2.25}, "bonded_neighbours_Å": {"Mo94": "O96 1.68, O95 1.68, Cl98 2.25, Cl97 2.25", "Cl98": "Mo94 2.25"}, "bader_charges_e": {"Mo94": 2.43, "Cl98": -0.47}, "homo_lumo_gap_eV": {"r²SCAN+rVV10": 4.17, "HSE06-D3(BJ)": 5.24}}, {"state": "the path's start", "is": "a minimum", "energy_eV": -3.1, "lengths_Å": {"Mo94–O74": 2.4, "Cl98–Zn62": 3.77, "Mo94–Cl98": 2.67, "O74–Zn62": 1.97}, "bonded_neighbours_Å": {"Zn62": "O71 1.93, O74 1.97, O80 1.97, Cl97 2.34", "O74": "Ga70 1.92, Zn62 1.97, In64 2.23, Mo94 2.40", "Mo94": "O95 1.67, O96 1.73, O82 1.93, O74 2.40, Cl97 2.44, Cl98 2.67", "Cl98": "In63 2.53, Mo94 2.67"}, "bader_charges_e": {"Zn62": 1.25, "O74": -1.31, "Mo94": 2.59, "Cl98": -0.62, "sum over the atoms from the gas": -0.12}, "gap_eV": {"r²SCAN+rVV10": 1.99, "HSE06-D3(BJ)": 3.14}, "dipole_e_Å": -1.23, "other_bonds_since_the_reactants": "Zn62–Cl97, In63–Cl98, Ga70–O96 and O82–Mo94 formed"}, {"state": "the saddle", "is": "a saddle", "energy_eV": -2.32, "lengths_Å": {"Mo94–O74": 2.21, "Cl98–Zn62": 2.73, "Mo94–Cl98": 3.13, "O74–Zn62": 2.03}, "angles_deg": {"Cl98–Mo94–O74": 77, "Zn62–O74–Mo94": 98, "Mo94–Cl98–Zn62": 66, "O74–Zn62–Cl98": 90}, "bonded_neighbours_Å": {"Zn62": "O71 1.98, O80 1.99, O74 2.03, Cl97 2.41, Cl98 2.73", "O74": "Ga70 1.89, Zn62 2.03, Mo94 2.21, In64 2.48", "Mo94": "O95 1.68, O96 1.68, O82 2.00, O74 2.21, Cl97 2.42", "Cl98": "Zn75 2.63, Zn73 2.63, Zn62 2.73"}, "bader_charges_e": {"Zn62": 1.27, "O74": -1.3, "Mo94": 2.58, "Cl98": -0.68, "sum over the atoms from the gas": -0.12}, "gap_eV": {"r²SCAN+rVV10": 1.63, "HSE06-D3(BJ)": 2.76}, "dipole_e_Å": -1.49, "other_bonds_since_the_reactants": "Zn62–Cl97, Zn73–Cl98, Zn75–Cl98 and O82–Mo94 formed"}, {"state": "the path's end", "is": "a minimum", "energy_eV": -2.45, "lengths_Å": {"Mo94–O74": 2.16, "Cl98–Zn62": 2.33, "Mo94–Cl98": 3.61, "O74–Zn62": 2.06}, "bonded_neighbours_Å": {"Zn62": "O71 1.96, O74 2.06, O80 2.10, Cl98 2.33", "O74": "Ga70 1.88, Zn62 2.06, Mo94 2.16", "Mo94": "O95 1.68, O96 1.68, O82 2.03, O74 2.16, Cl97 2.36", "Cl98": "Zn73 2.31, Zn62 2.33"}, "bader_charges_e": {"Zn62": 1.27, "O74": -1.28, "Mo94": 2.56, "Cl98": -0.58, "sum over the atoms from the gas": -0.06}, "gap_eV": {"r²SCAN+rVV10": 1.63, "HSE06-D3(BJ)": 2.74}, "dipole_e_Å": -1.72, "other_bonds_since_the_reactants": "Zn73–Cl98 and O82–Mo94 formed, and In64–O74 parted"}]}, "structures": {"about": "Positions in Å of the reacting groups and the atoms that hold them, with the vacuum along +z. The slab is periodic in its plane, so two bonded atoms may be printed a cell apart. The minima and saddles are r²SCAN+rVV10's.", "the path's start": "Zn62 9.14 0.10 15.68; In63 12.87 2.86 16.19; In64 10.66 2.02 13.54; Ga70 8.32 3.37 15.21; O71 7.30 -0.04 15.14; Zn73 11.49 -2.63 15.92; O74 9.64 2.00 15.52; Zn75 12.45 -0.34 15.00; O80 10.47 -1.14 14.91; O82 11.12 3.77 17.15; Mo94 9.86 2.49 17.86; O95 9.95 2.72 19.51; O96 8.37 3.25 17.41; Cl97 9.01 0.21 18.02; Cl98 12.11 1.07 17.80", "the saddle": "Zn62 9.15 0.13 15.87; In63 12.82 3.00 16.09; In64 10.63 1.99 13.56; Ga70 8.26 3.47 15.11; O71 7.35 -0.06 15.06; Zn73 11.34 -2.40 16.21; O74 9.45 2.13 15.74; Zn75 12.40 -0.37 15.06; O80 10.34 -1.13 14.89; O82 11.14 3.70 17.15; Mo94 9.70 2.54 17.90; O95 10.42 2.28 19.39; O96 8.51 3.70 18.13; Cl97 8.21 0.63 18.03; Cl98 11.36 -0.08 17.45", "the path's end": "Zn62 9.08 0.18 16.01; In63 12.75 3.05 16.10; In64 10.61 1.97 13.59; Ga70 8.21 3.48 15.11; O71 7.32 -0.03 15.15; Zn73 11.23 -2.29 16.30; O74 9.34 2.22 15.92; Zn75 12.32 -0.39 14.95; O80 10.33 -1.04 14.84; O82 11.12 3.83 17.13; Mo94 9.59 2.81 17.98; O95 10.56 2.11 19.16; O96 8.86 4.18 18.62; Cl97 7.70 1.40 18.15; Cl98 10.34 -0.71 17.75"}, "run_times": ["search for the step's paths with the learned potential PET-MAD and D3(BJ) (98 atoms): 4,623 s on 16 vCPUs (AMD EPYC).", "first guesses at the step's saddles with the learned potential PET-MAD and D3(BJ) (98 atoms): 432 s on 16 vCPUs (AMD EPYC).", "searches for saddles and their ends with a learned potential, and not DFT, 3 runs (98 atoms): 27 to 165 s each on one shared H100.", "turning groups about their bonds, with no energies: 3 s on 4 vCPUs (AMD EPYC).", "relaxations with a learned potential, and not DFT, 2 runs (98 atoms): 29 to 53 s each on one shared H100.", "checks of the proposed structures with the learned potential PET-MAD and D3(BJ), 2 runs (98 atoms): 21 to 251 s each on 8 vCPUs (AMD EPYC, Intel Xeon).", "r²SCAN+rVV10 relaxation in VASP, with the learned potential PET-MAD choosing the steps, 10 runs (93 to 98 atoms): 617 to 3,975 s each on 32 vCPUs (AMD EPYC, Intel Xeon).", "r²SCAN+rVV10 single point in VASP, after a rough start in RPBE, 12 runs (93 to 98 atoms): 693 to 1,970 s each on 32 vCPUs (AMD EPYC, Intel Xeon).", "r²SCAN+rVV10 relaxation of a molecule in VASP, with the learned potential PET-MAD choosing the steps (5 atoms): 668 s on 8 vCPUs (AMD EPYC).", "r²SCAN+rVV10 single point of a molecule in VASP, after a rough start in RPBE (5 atoms): 157 s on 8 vCPUs (AMD EPYC).", "r²SCAN+rVV10 search for saddles and their ends in VASP, with the learned potential PET-MAD choosing the steps (98 atoms): 26,077 s on 32 vCPUs (AMD EPYC).", "search for the lowest product with the learned potential PET-MAD and D3(BJ) (98 atoms): 619 s on 16 vCPUs (AMD EPYC).", "rev-vdW-DF2 single point in VASP, after a rough start in RPBE, 5 runs (93 to 98 atoms): 737 to 2,247 s each on 16 vCPUs (AMD EPYC).", "RPBE single point in VASP, after a rough start in RPBE, 5 runs (93 to 98 atoms): 453 to 1,641 s each on 16 vCPUs (AMD EPYC, Intel Xeon).", "HSE06-D3(BJ) single point in VASP, after a rough start in RPBE, 5 runs (93 to 98 atoms): 1,161 to 2,992 s each on 32 vCPUs (AMD EPYC, Intel Xeon).", "rev-vdW-DF2 single point of a molecule in VASP, after a rough start in RPBE (5 atoms): 395 s on 8 vCPUs (AMD EPYC).", "RPBE single point of a molecule in VASP, after a rough start in RPBE (5 atoms): 190 s on 8 vCPUs (AMD EPYC).", "HSE06-D3(BJ) single point of a molecule in VASP, after a rough start in RPBE (5 atoms): 81 s on 8 vCPUs (AMD EPYC).", "r²SCAN+rVV10 force constants by finite differences in VASP, 4 runs (93 to 98 atoms): 5,634 to 13,868 s each on 32 vCPUs (AMD EPYC).", "r²SCAN+rVV10 force constants by finite differences in VASP (5 atoms): 1,636 s on 8 vCPUs (AMD EPYC)."]}